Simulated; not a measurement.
{"formula": "CuScO2", "space_group": "P6_3/mmc", "property": "point defect", "of": {"defect": "Co on Sc's site"}, "method": {"name": "HSE06 supercell at one k-point, with the atoms held where r²SCAN left them after a search in PBEsol, and corrected for its size", "program": "VASP 6.6.1, with our DFT code for the band gap and the permittivities, and pydefect 0.10.1 for the correction", "known_error": "Twelve levels of V to Ni in five semiconductors, none an oxide or halide, lay 0.2 eV too near the valence band on average and up to 0.75."}, "notes": ["Charges from +2 to −2 were calculated, in a supercell of 72 atoms whose images lie 9.6 Å apart. There, at one mean-value k-point, away from Γ, VASP relaxed 23 defect structures with PBEsol, and then, with r²SCAN, the best at each charge that the defect held. A relaxation stops, often at its first step in the second functional, once it is predicted to gain under 4 meV more in the first or 8 meV in the second, and that gain is counted. One that runs out of steps may have up to 50 meV left. The size correction (after Kumagai and Oba) uses a static permittivity of 8.0 to 14.7 by axis.", "Where Co has a partly filled d or f shell, its levels are less sure, since its structures and spins are r²SCAN's, and a hybrid too can misplace such a shell.", "An electron that might trap itself beside it wasn't sought. Only the nearest neighbours are listed, so longer bonds may be left out.", "The remaining notes are on the crystal's structure and ground state.", "r²SCAN binds monovalent Cu in oxides too weakly against divalent Cu and the metal, by about 0.1 eV for each Cu atom in our test against measurement. So it makes Cu₂O unstable against CuO and Cu, though the real one is stable.", "r²SCAN puts Cu's and Ag's filled d levels too high, so such a compound's gap is typically 0.8 to 1.5 eV too narrow, and can close."], "caution": "Some of these results are doubtful; see the notes after them.", "values": {"host_band_gap_eV": 3.67, "stable_charges": [0, -1], "transition_levels": [{"charges": "0/-1", "above_valence_band_eV": 0.41, "below_conduction_band_eV": 3.26}]}, "structure": {"cell": {"a": 3.216, "c": 11.351}, "sites": [["Cu", "2c", "1/3", "2/3", 0.25], ["Sc", "2a", 0, 0, 0], ["O", "4f", "1/3", "2/3", 0.0895]], "relaxed_in": "r²SCAN", "starting_structure": "a measured one from the Crystallography Open Database"}, "ground_state": {"method": "r²SCAN", "program": "our DFT code", "energy_above_hull_meV_per_atom": 12, "magnetic_order": "none"}, "notes_on_the_results": {"notes": ["VASP then ran HSE06 on three of the defect's structures and on the perfect cell, with the atoms held. Those are the states that were stable in r²SCAN or might become so, and the hybrid hasn't tested any other charge. The valence-band top is the perfect cell's highest level, moved by r²SCAN's step from its k-point to the true top, and the gap of 3.7 eV is HSE06's by our DFT code.", "As the Fermi level rises through the gap, the defect's charge goes from 0 to −1. (0/−1) lies 0.41 eV above the valence-band top and 3.26 eV below the conduction-band bottom. No positive state was found to be stable in the gap.", "Counting from the valence-band top, the study from r²SCAN's energies, in the same gap, has (0/−1) at 1.23 eV; (−1/−2) at 3.43 eV.", "At a charge of 0, it has 6 O at 1.98 Å, where Sc had 6 O at 2.12 Å. At a charge of −1, with three unpaired electrons and 92% of the atoms' spin on one Co, it has 6 O at 2.14 Å, where Sc had 6 O at 2.12 Å.", "HSE06 often makes so wide a gap too narrow, by a few tenths of an eV or, in the widest, by over 2 eV, so levels may lie further from one edge or both than is given, and one just inside the true gap may be missed."]}, "run_times": {"this_property": ["Our DFT code, r²SCAN single point (8 atoms, 98 k-points): 5 s on 4 vCPUs (AMD EPYC).", "Our DFT code, HSE06 single point with band energies (8 atoms, 98 k-points, bands at 4 k-points): 30 s on 16 vCPUs (AMD EPYC).", "Our DFT code, r²SCAN single point with band energies (8 atoms, 243 k-points, bands at 4 k-points): 5 s on 4 vCPUs (AMD EPYC).", "Our DFT code, r²SCAN DFPT Γ-point phonons, permittivity and Born charges with their ground state (8 atoms, 243 k-points, further k-points of its own for the field's response): 18 s on 16 vCPUs (AMD EPYC).", "pydefect, finite-size charge corrections, 32 runs: 2 to 6 s each on 4 vCPUs, summing to 87 s.", "Its runs, timed or not, include those on the perfect crystal, and the semilocal search for the defect's structures."]}}